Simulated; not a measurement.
{"formula": "Sc3NbO", "space_group": "Pm-3m", "property": "relaxed structure and formation energy", "method": {"name": "r²SCAN", "program": "dft", "known_error": "On compounds other than oxides and halides in our tests, it missed measured formation enthalpies by 0.06 eV per atom and volumes by 1.6% on average. Its competing phases and elements may have used one too. Put on one zero, their energies agreed within 0.13 meV per atom in nine of ten, but about one magnetic run in fifty ended in another state."}, "notes": ["A learned potential took the relaxation's first steps, and DFT finished it. No distortion of lower symmetry was looked for, except any that an order of spins or orbitals brings, so the crystal may be unstable against one.", "The hull is built from a list of measured and predicted phases of these elements, in the same method. Most of those were relaxed by a learned potential and then loosely by DFT, which in a few left the potential's cell as it was.", "In our tests the cohesive energies of 22 transition metals missed by 0.4 eV per atom on average, and a compound carries its elements' errors in proportion.", "The states at the Fermi level are averaged over about 0.1 eV.", "The formation energy is relative to hcp Sc (ferromagnetic in r²SCAN, unlike the real metal; the moments lower it by about 40 meV per atom), bcc Nb and O₂ molecules.", "Our list of phases has no other structure of this formula, so none was compared.", "r²SCAN can give a metal moments that are too large, or that the real one lacks, and can choose the wrong order."], "values": {"formation_energy_eV_per_atom": -1.158, "energy_above_hull_meV_per_atom": 127, "cohesive_energy_eV_per_atom": 5.43, "band_gap_eV": 0.0, "states_at_fermi_level_per_eV_per_atom": 0.88, "unenhanced_sommerfeld_coefficient_mJ_per_K2_per_mol_of_atoms": 2.07, "density_g_per_cm3": 4.66, "volume_Å3_per_atom": 17.37, "magnetic_order": "ferromagnetic", "kind_of_order_is_decided_in_this_method": true, "net_moment_μB_per_formula_unit": 1.03, "dimensions_of_bonding": 3, "is_polar": false, "nearest_neighbours_Å": {"Sc–O": 2.21, "Sc–Nb": 3.13}, "neighbours": {"Sc": "2 O at 2.21 Å (180° apart), 8 Sc at 3.13 Å and 4 Nb at 3.13 Å", "Nb": "12 Sc at 3.13 Å [cuboctahedron]", "O": "6 Sc at 2.21 Å [OSc₆ octahedron]"}, "lowest_mixture_of_other_formulas": [{"formula": "Sc", "share_of_atoms": 0.467}, {"formula": "Sc2O3", "space_group": "Ia-3", "share_of_atoms": 0.333, "formation_energy_eV_per_atom": -3.857, "structure_is_from": "the Materials Project"}, {"formula": "Nb", "share_of_atoms": 0.2}], "energy_above_that_mixture_meV_per_atom": 127}, "structure": {"cell": {"a": 4.429}, "sites": [["Sc", "3c", 0, 0.5, 0.5], ["Nb", "1a", 0, 0, 0], ["O", "1b", 0.5, 0.5, 0.5]], "relaxed_in": "r²SCAN", "before_relaxation": {"source": "a calculated one from the Alexandria database", "space_group": "Pm-3m", "cell": {"a": 4.439}, "sites": [["Sc", "3c", 0, 0.5, 0.5], ["Nb", "1a", 0, 0, 0], ["O", "1b", 0.5, 0.5, 0.5]]}}, "run_times": {"relaxation_and_ground_state": ["The learned potential PET-MAD, first guess at the structure, which DFT may not use (5 atoms): 13 s on 4 vCPUs (AMD EPYC).", "r²SCAN single point, 7 runs (5 atoms): from 3 s (500 k-points, light settings) to 9 s (11×11×11 k-mesh, spin-polarised) on 4 vCPUs, summing to 35 s.", "r²SCAN relaxation (5 atoms, 500 k-points, spin-polarised, 5 steps): 28 s on 4 vCPUs (AMD EPYC 7R43).", "r²SCAN single point, 4 runs (spin-polarised, light settings): from 10 s (10 atoms, 6×6×6 k-mesh) to 3.8 min (20 atoms, 128 k-points) on 4 vCPUs (AMD EPYC), summing to 4.9 min.", "r²SCAN single point with band energies (5 atoms, 11×11×11 k-mesh, bands at 118 k-points, spin-polarised): 10 s on 4 vCPUs (AMD EPYC 9R45).", "Together these used 25 vCPU-minutes."]}}